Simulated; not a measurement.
{"formula": "Y2MgAg6", "space_group": "C2/m", "property": "electric field gradients and quadrupole couplings", "method": {"name": "r²SCAN", "program": "dft", "known_error": "In our tests on 74 crystals, 83 quadrupole couplings of various elements lay typically 10% from the measured ones, and within 25% four times in five, though small ones can be far off."}, "notes": ["The gradients are for atoms at rest. Vzz is the tensor's principal value of largest size. A coupling is the size of eQVzz/h, for the isotope's tabulated quadrupole moment Q (Stone, IAEA, INDC(NDS)-0833, 2021). A site's number counts its element's sites in the structure's order."], "caution": "Some of these results are doubtful; see the notes after them.", "values": {"sites": {"Y": {"Vzz_1e21_V_per_m2": 1.39, "asymmetry": 0.58}, "Mg": {"Vzz_1e21_V_per_m2": -0.56, "asymmetry": 0.82, "Vzz_axis": "along b", "isotope": "25Mg", "quadrupole_coupling_size_MHz": 2.69, "highest_NQR_line_MHz": 0.733}, "Ag1": {"Vzz_1e21_V_per_m2": 3.53, "asymmetry": 0.65}, "Ag2": {"Vzz_1e21_V_per_m2": 2.05, "asymmetry": 0.54}}}, "structure": {"cell": {"a": 5.219, "b": 15.531, "c": 5.174, "beta": 119.06}, "sites": [["Y", "4g", 0, 0.1611, 0], ["Mg", "2c", 0, 0, 0.5], ["Ag", "4i", 0.3649, 0, 0.1879], ["Ag", "8j", 0.1679, 0.3333, 0.3357]], "relaxed_in": "r²SCAN", "starting_structure": "a calculated one from the Alexandria database"}, "ground_state": {"method": "r²SCAN", "program": "dft", "energy_above_hull_meV_per_atom": 69, "magnetic_order": "none"}, "notes_on_the_results": {"notes": ["At Y, Ag1 and Ag2, a coarser mesh of k-points may change the gradient by up to a quarter, or by 0.04 × 10²¹ V/m² where it is small.", "Where the asymmetry is near 1, Vzz's sign and axis say little."]}, "run_times": {"this_property": ["r²SCAN single point with electric field gradients, 2 runs (9 atoms): 26 s (1,029 k-points) and 52 s (2,187 k-points) on 16 vCPUs (Intel Xeon)."]}}